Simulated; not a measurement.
{"formula": "ScMn4Al8", "space_group": "I4/mmm", "property": "altermagnetism and spin splitting", "method": {"name": "r²SCAN", "program": "dft", "known_error": "Its classing of a given order agreed with a second analysis for all 137 antiferromagnets in our tests, so it is as sure as the calculated order and structure."}, "notes": ["The remaining notes are on the crystal's structure and ground state.", "r²SCAN can give a metal moments that are too large, or that the real one lacks, and can choose the wrong order."], "caution": "The crystal's structure or ground state is in some doubt; see the notes after the results.", "structure": {"cell": {"a": 8.786, "c": 5.046}, "sites": [["Sc", "2a", 0, 0, 0], ["Mn", "8f", 0.25, 0.25, 0.25], ["Al", "8i", 0.3381, 0, 0], ["Al", "8j", 0.2813, 0.5, 0]], "relaxed_in": "r²SCAN", "starting_structure": "a measured one from the Crystallography Open Database"}, "values": {"is_altermagnet": false, "largest_spin_moment_within_a_sphere_μB": 2.6, "best_other_order_less_best_altermagnet_meV_per_magnetic_atom": -79}, "ground_state": {"method": "r²SCAN", "program": "dft", "energy_above_hull_meV_per_atom": 17, "magnetic_order": "antiferromagnetic"}, "notes_on_the_results": {"notes": ["In the calculated order, spins are opposed in all of the Mn–Mn pairs at 2.52 Å. The real crystal's pattern can be another.", "It isn't an altermagnet, since a translation takes one spin's atoms to the other's, which makes the two spins' bands the same at every k-point. Of the orders that were searched, the best altermagnet lies 79 meV per Mn higher. That compares the best order of each sort on the structure and k-points of the search's rougher runs, and so leaves out what each gains by relaxing.", "The remaining notes are on the crystal's structure and ground state.", "Against the structure on which the magnetic orders were first compared, the lowest one's relaxation strains the crystal by up to 2.7%."]}}